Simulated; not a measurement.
{"formula": "MgRu6Si5", "space_group": "Immm", "property": "band gap", "method": {"name": "HSE06, without phonons or spin–orbit coupling", "program": "dft", "known_error": "In our tests HSE06 closed several narrow gaps, of up to 0.3 eV, and an optical one of 0.75 eV. A zero can also be false where the real crystal has a lower symmetry."}, "structure": {"cell": {"a": 4.142, "b": 5.873, "c": 12.381}, "sites": [["Mg", "2a", 0, 0, 0], ["Ru", "4h", 0, 0.2363, 0.5], ["Ru", "8l", 0, 0.2584, 0.1723], ["Si", "2d", 0.5, 0, 0.5], ["Si", "4i", 0, 0, 0.3319], ["Si", "4j", 0.5, 0, 0.161]], "relaxed_in": "r²SCAN", "starting_structure": "a calculated one from the Alexandria database"}, "values": {"band_gap_eV": 0.0}, "ground_state": {"method": "r²SCAN", "program": "dft", "energy_above_hull_meV_per_atom": 0, "band_gap_eV": 0.0, "magnetic_order": "none"}, "run_times": {"this_property": ["HSE06 single point with band energies (12 atoms, 135 k-points, bands at 12 k-points): 3.0 min on 16 vCPUs (AMD EPYC)."]}}